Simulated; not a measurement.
{"material": "amorphous SiO₂/largely crystalline HfO₂ with an oxide layer of 75% Dy and 25% Ta", "family": "dipole layers between amorphous silica and largely crystalline hafnia", "design": {"dopant": "Dy", "codopant": "Ta", "share": 25}, "added_cations_1e14_per_cm2": {"Dy": 5.44, "Ta": 1.81}, "method": "Learned potentials made this structure. NEP89 quenched the two films, and PET-MAD relaxed them, and then, with every mass set to 25 u, melted the middle of the stack at 5000 K, held it at 3200 K for 4.5 ps, cooled it to 1400 K in 9 ps and then to 100 K, and relaxed it. r²SCAN in our DFT code at 500 eV (PAW, Γ point, dipole correction) then relaxed it for up to 12 steps, towards 0.12 eV/Å. Atoms tagged 0 stayed where the potentials put them, and those tagged 2 moved as one body. The undoped stacks' and crystalline oxides' values were calculated beforehand in our DFT code, with the same PAW files. A threshold shift is the vacuum step of a blank, which is the same stack with a layer of HfO₂, less this stack's. The learned potential is poor for open 4f shells, so it melted Y in place of Dy, and only the DFT relaxation tells the two apart. There Dy is trivalent, with its 4f electrons held in the core, so their levels are left out of the gap.", "check_against_measurements": "This method missed its check: for six elements, differences between mean shifts were 0.32 V off, where 0.25 was allowed and predicting no change gives 0.44. That supports a large change's direction, and not its size. The other quantities are unchecked. Measured with Dy alone, in other stacks: about −0.25 V from a 1 nm cap, of which an unknown share reached the interface (Van Elshocht et al., Journal of Vacuum Science and Technology B 27, 209, 2009).", "limits": "There is no silicon channel, gate metal or fixed charge, and the layer was put at the interface by hand. The potentials have no explicit long-range electrostatics. PET-MAD's energies favour large dipoles more than r²SCAN's do, so it probably exaggerates differences between layers. The slab's free faces can set its gap. The melt's height is fixed by an assumed volume for each oxide, which the added thickness mostly repeats.", "note": "This is one small glass. Its step scatters from glass to glass by 0.6 to 1.2 V, depending on the layer, so only the mean of many is a prediction. A state's shares are as our DFT code divides it among the atoms, and another division would give other shares.", "caution": "Some of these results are doubtful; see the notes after them.", "zero_of_the_shifts": "The blank only adds HfO₂ to HfO₂, which should shift nothing, yet its vacuum step lies 0.26 ± 0.05 V from that of the stack with no layer, for an unknown cause. So the zero of these shifts is unsure by about that much, and those from the blank were mostly more negative than the measured ones.", "threshold_shift_of_all_cells_V": {"mean": -0.302, "standard_error": 0.072, "cells": 127, "mean_from_the_stack_with_no_layer": -0.039}, "r2SCAN": {"vacuum_step_hafnia_less_silica_eV": -0.911, "slab_gap_eV": 4.272, "highest_filled_state_shares": {"Si": 0.0, "O": 0.96, "Hf": 0.04, "Ta": 0.0, "Dy": 0.0}, "lowest_empty_state_shares": {"Si": 0.02, "O": 0.45, "Hf": 0.15, "Ta": 0.33, "Dy": 0.04}, "threshold_shift_V": -0.569, "largest_force_left_eV_per_angstrom": 0.095, "dopants": {"Dy": {"effective_coordination_number": 5.54, "oxygen_bond_angstrom": 2.305, "share_of_its_oxygens_on_Si": 0.32, "share_of_its_oxygens_on_Hf": 0.45}, "Ta": {"effective_coordination_number": 4.41, "oxygen_bond_angstrom": 1.884, "share_of_its_oxygens_on_Si": 0.33, "share_of_its_oxygens_on_Hf": 0.22}}, "Si_O_Si_bridges": 44, "oxygens_on_one_Si": 8, "O_O_bonds": 0}, "structure_from_the_learned_potentials": {"cell_angstrom": [10.5, 10.5, 29.0], "elements": "Si O Si O O O O O O Si O O Si O O O Si O O O Si O O O Si O O O O O Si O Si Si Si Si Si Si O O O O O Si Si O O O Si O O Si O Si Si O O Si O Si O O O O Si O O O O O Si O O Hf O O O O O O O O Hf Hf O Hf O O Hf O O O O O O O O O Hf Hf Hf Hf Hf Hf Hf O Hf O O O O O Hf Hf Hf Hf O O O Hf O O O Hf O O O Hf O O O O O Hf Hf O O O O Hf O Hf O O O O O O O Ta O O O O O Dy Dy O Ta O Dy O O Dy Dy Dy", "tags": "0010100110000100011111110000010100001110001101101101011001100100011011102112212211121121212121122212121112211112112122112222112222121221121212211111111111111111111111", "positions_angstrom": [[4.132, 8.754, 5.72], [2.688, 8.373, 5.018], [9.992, 9.926, 12.688], [7.721, 10.191, 6.081], [9.569, 0.61, 11.606], [3.812, 10.216, 6.328], [1.936, 1.716, 5.839], [3.94, 3.362, 9.818], [3.626, 9.369, 11.709], [5.612, 3.394, 6.432], [0.353, 2.418, 7.928], [10.269, 0.332, 6.434], [8.254, 7.881, 8.256], [9.529, 2.795, 10.139], [8.756, 3.938, 7.691], [3.432, 5.638, 8.138], [9.342, 2.672, 8.522], [2.366, 1.289, 10.753], [2.996, 6.947, 11.925], [6.45, 2.994, 10.583], [3.978, 7.954, 11.073], [5.95, 5.386, 9.914], [8.284, 3.125, 12.374], [1.546, 6.202, 9.86], [0.407, 1.832, 6.39], [3.043, 1.366, 8.108], [9.001, 9.326, 8.238], [4.945, 4.82, 6.009], [0.233, 7.231, 5.34], [8.981, 8.663, 12.351], [9.237, 6.753, 5.778], [3.502, 7.917, 9.53], [8.638, 3.799, 6.064], [2.546, 6.866, 8.763], [3.883, 5.871, 6.583], [1.753, 7.31, 5.866], [1.646, 6.078, 11.476], [6.64, 3.03, 12.213], [4.628, 0.832, 10.262], [9.83, 2.774, 5.563], [2.514, 5.866, 5.688], [5.71, 3.415, 8.036], [0.164, 2.601, 12.849], [3.597, 0.454, 11.496], [7.04, 8.724, 5.862], [5.632, 4.061, 12.929], [3.895, 1.024, 12.977], [8.46, 1.379, 8.044], [5.507, 3.835, 9.589], [0.957, 9.273, 12.875], [4.424, 7.41, 6.608], [9.107, 7.063, 12.52], [5.634, 8.903, 5.058], [6.738, 6.603, 10.669], [9.502, 2.246, 11.698], [9.16, 6.843, 7.401], [8.917, 5.226, 5.35], [3.46, 1.814, 9.602], [7.77, 7.36, 9.672], [3.354, 1.25, 6.54], [6.888, 8.104, 7.384], [0.094, 6.455, 11.981], [7.098, 3.296, 5.767], [4.581, 2.198, 6.028], [8.854, 0.055, 7.194], [1.977, 4.77, 12.346], [6.445, 1.518, 12.776], [1.863, 7.658, 7.485], [9.812, 0.206, 14.114], [5.536, 7.555, 11.224], [5.359, 0.832, 13.716], [8.114, 7.74, 5.116], [9.076, 1.469, 23.927], [6.595, 8.486, 18.453], [10.404, 8.524, 20.072], [6.267, 1.467, 23.978], [9.077, 4.972, 23.925], [7.853, 8.489, 20.303], [1.337, 3.218, 22.166], [3.832, 8.468, 23.928], [4.096, 4.816, 16.131], [5.071, 1.459, 20.103], [1.219, 8.377, 18.514], [10.371, 10.216, 23.554], [5.089, 4.796, 19.372], [3.851, 3.207, 19.724], [3.827, 1.474, 23.923], [7.767, 10.261, 18.388], [7.704, 1.469, 22.455], [0.245, 6.49, 18.593], [3.868, 6.717, 21.969], [5.425, 6.79, 17.986], [9.083, 8.47, 23.928], [10.398, 3.234, 18.342], [5.226, 1.339, 15.21], [3.824, 4.972, 23.929], [6.266, 4.967, 23.979], [3.862, 3.225, 21.969], [9.014, 3.734, 16.849], [5.121, 6.718, 23.554], [5.643, 4.814, 17.362], [2.456, 4.969, 22.453], [9.07, 3.071, 19.91], [9.231, 6.822, 19.839], [3.991, 6.656, 19.656], [6.587, 3.219, 22.165], [10.374, 6.718, 23.55], [10.222, 5.176, 16.166], [0.485, 8.221, 16.516], [7.815, 1.46, 20.341], [7.448, 4.957, 16.468], [9.113, 3.217, 21.971], [1.202, 1.454, 18.811], [6.482, 1.379, 18.695], [7.704, 4.969, 22.454], [3.95, 10.137, 19.826], [9.116, 10.217, 21.97], [1.018, 4.969, 23.976], [8.417, 4.965, 20.254], [9.217, 10.188, 19.842], [1.017, 1.467, 23.982], [6.273, 8.47, 23.98], [6.59, 10.217, 22.162], [5.116, 3.219, 23.552], [1.456, 3.334, 15.069], [5.141, 8.45, 19.905], [6.592, 6.72, 22.168], [5.124, 10.217, 23.553], [1.34, 10.219, 22.166], [3.867, 10.215, 21.971], [0.094, 10.315, 18.33], [9.117, 6.72, 21.968], [10.337, 1.469, 20.266], [2.459, 8.47, 22.454], [2.453, 1.469, 22.455], [2.557, 1.466, 20.334], [2.773, 4.933, 20.291], [1.343, 6.72, 22.16], [5.23, 10.317, 18.065], [10.367, 3.217, 23.554], [2.589, 10.356, 18.291], [7.709, 8.469, 22.456], [1.024, 8.467, 23.977], [2.627, 8.474, 20.232], [8.148, 7.184, 18.203], [7.81, 6.296, 11.875], [9.47, 2.288, 15.649], [2.745, 6.939, 18.102], [2.597, 2.818, 18.071], [5.427, 8.51, 15.069], [5.096, 6.92, 14.269], [3.797, 9.156, 15.69], [6.895, 8.401, 16.243], [1.98, 6.244, 14.819], [5.186, 2.724, 17.803], [0.392, 4.937, 13.92], [3.718, 1.063, 16.649], [1.746, 0.604, 15.458], [0.459, 1.728, 14.65], [5.796, 9.737, 13.71], [3.912, 5.136, 13.88], [7.794, 2.948, 18.291], [9.228, 6.615, 14.068], [1.75, 8.672, 14.829], [9.047, 7.107, 16.245], [1.903, 5.23, 16.915]]}, "structure_after_r2SCAN": {"cell_angstrom": [10.5, 10.5, 29.0], "elements": "Si O Si O O O O O O Si O O Si O O O Si O O O Si O O O Si O O O O O Si O Si Si Si Si Si Si O O O O O Si Si O O O Si O O Si O Si Si O O Si O Si O O O O Si O O O O O Si O O Hf O O O O O O O O Hf Hf O Hf O O Hf O O O O O O O O O Hf Hf Hf Hf Hf Hf Hf O Hf O O O O O Hf Hf Hf Hf O O O Hf O O O Hf O O O Hf O O O O O Hf Hf O O O O Hf O Hf O O O O O O O Ta O O O O O Dy Dy O Ta O Dy O O Dy Dy Dy", "tags": "0010100110000100011111110000010100001110001101101101011001100100011011102112212211121121212121122212121112211112112122112222112222121221121212211111111111111111111111", "positions_angstrom": [[4.132, 8.754, 5.72], [2.688, 8.373, 5.018], [9.782, 9.869, 12.458], [7.721, 10.191, 6.081], [9.379, 0.575, 11.385], [3.812, 10.216, 6.328], [1.936, 1.716, 5.839], [3.895, 3.336, 9.803], [3.527, 9.34, 11.743], [5.612, 3.394, 6.432], [0.353, 2.418, 7.928], [10.269, 0.332, 6.434], [8.254, 7.881, 8.256], [9.473, 2.86, 10.117], [8.756, 3.938, 7.691], [3.432, 5.638, 8.138], [9.342, 2.672, 8.522], [2.317, 1.26, 10.739], [2.865, 6.905, 11.891], [6.368, 2.942, 10.597], [3.892, 7.926, 11.097], [5.88, 5.358, 9.884], [8.196, 3.129, 12.34], [1.492, 6.188, 9.794], [0.407, 1.832, 6.39], [3.043, 1.366, 8.108], [9.001, 9.326, 8.238], [4.945, 4.82, 6.009], [0.233, 7.231, 5.34], [8.792, 8.601, 12.114], [9.237, 6.753, 5.778], [3.462, 7.927, 9.542], [8.638, 3.799, 6.064], [2.546, 6.866, 8.763], [3.883, 5.871, 6.583], [1.753, 7.31, 5.866], [1.52, 6.04, 11.404], [6.538, 3.025, 12.229], [4.581, 0.794, 10.28], [9.83, 2.774, 5.563], [2.514, 5.866, 5.688], [5.71, 3.415, 8.036], [0.037, 2.48, 12.73], [3.532, 0.425, 11.501], [7.04, 8.724, 5.862], [5.5, 4.061, 12.873], [3.837, 1.047, 12.96], [8.46, 1.379, 8.044], [5.462, 3.805, 9.585], [0.743, 9.224, 12.683], [4.424, 7.41, 6.608], [8.984, 7.03, 12.418], [5.634, 8.903, 5.058], [6.658, 6.581, 10.628], [9.358, 2.198, 11.61], [9.16, 6.843, 7.401], [8.917, 5.226, 5.35], [3.426, 1.784, 9.611], [7.718, 7.333, 9.65], [3.354, 1.25, 6.54], [6.888, 8.104, 7.384], [-0.043, 6.403, 11.866], [7.098, 3.296, 5.767], [4.581, 2.198, 6.028], [8.854, 0.055, 7.194], [1.821, 4.698, 12.226], [6.386, 1.562, 12.92], [1.863, 7.658, 7.485], [9.503, 0.131, 13.864], [5.455, 7.53, 11.196], [5.271, 0.774, 13.746], [8.114, 7.74, 5.116], [8.427, 1.196, 23.719], [6.009, 8.229, 18.276], [9.808, 8.238, 19.875], [5.618, 1.193, 23.769], [8.428, 4.698, 23.716], [7.246, 8.206, 20.103], [0.688, 2.944, 21.957], [3.184, 8.194, 23.72], [3.731, 4.583, 15.952], [4.482, 1.183, 19.914], [0.669, 8.133, 18.333], [9.722, 9.942, 23.345], [4.525, 4.551, 19.25], [3.283, 2.947, 19.531], [3.178, 1.2, 23.715], [7.209, 9.998, 18.218], [7.056, 1.195, 22.246], [-0.467, 6.324, 18.216], [3.22, 6.443, 21.76], [4.868, 6.512, 17.836], [8.434, 8.196, 23.719], [9.868, 3.072, 18.208], [5.056, 1.105, 15.284], [3.176, 4.698, 23.72], [5.617, 4.694, 23.77], [3.213, 2.951, 21.76], [8.568, 3.488, 16.664], [4.472, 6.444, 23.346], [5.214, 4.569, 17.252], [1.807, 4.696, 22.244], [8.48, 2.815, 19.706], [8.601, 6.574, 19.625], [3.409, 6.379, 19.474], [5.938, 2.945, 21.956], [9.725, 6.445, 23.341], [9.817, 4.88, 15.917], [0.106, 8.085, 16.31], [7.21, 1.213, 20.144], [7.008, 4.712, 16.324], [8.464, 2.943, 21.762], [0.634, 1.208, 18.591], [5.922, 1.119, 18.509], [7.055, 4.695, 22.245], [3.368, 9.875, 19.635], [8.467, 9.943, 21.762], [0.369, 4.695, 23.767], [7.798, 4.702, 20.022], [8.648, 9.924, 19.647], [0.368, 1.194, 23.773], [5.625, 8.196, 23.771], [5.942, 9.944, 21.954], [4.468, 2.945, 23.343], [1.148, 3.188, 14.962], [4.532, 8.188, 19.721], [5.943, 6.446, 21.959], [4.475, 9.943, 23.344], [0.692, 9.945, 21.957], [3.218, 9.941, 21.763], [-0.456, 10.042, 18.154], [8.468, 6.446, 21.759], [9.74, 1.21, 20.03], [1.811, 8.196, 22.246], [1.804, 1.195, 22.246], [1.945, 1.217, 20.12], [2.155, 4.651, 20.067], [0.694, 6.446, 21.952], [4.671, 10.059, 17.898], [9.718, 2.943, 23.346], [2.047, 10.12, 18.078], [7.06, 8.195, 22.247], [0.375, 8.193, 23.769], [2.015, 8.226, 20.03], [7.531, 6.911, 18.004], [7.699, 6.201, 11.827], [9.176, 2.023, 15.56], [2.158, 6.634, 17.94], [2.045, 2.574, 17.837], [5.075, 8.43, 14.853], [4.759, 6.852, 14.022], [3.413, 9.038, 15.438], [6.391, 8.225, 16.13], [1.655, 6.053, 14.689], [4.625, 2.519, 17.703], [0.118, 4.786, 13.743], [3.279, 0.819, 16.492], [1.393, 0.4, 15.305], [0.164, 1.567, 14.527], [5.663, 9.679, 13.581], [3.665, 5.025, 13.751], [7.279, 2.64, 18.04], [9.133, 6.642, 13.971], [1.398, 8.414, 14.652], [8.776, 6.843, 16.21], [1.518, 4.847, 16.711]]}, "notes_on_the_results": {"known_limit": "Where our DFT code holds a lanthanide's 4f shell in the core, it uses pslibrary's PAW files with an added f projector. That projector was set by agreement with VASP, so a repeat in VASP isn't wholly independent. "}, "run_times": ["melt and quench of 2 cells with the learned potential PET-MAD, 64 runs (166 atoms): 2,088 to 6,981 s each on 4 vCPUs (AMD EPYC, Intel Xeon).", "r²SCAN relaxation in our DFT code, 127 runs (166 atoms): 126 to 1,321 s each on 16 vCPUs (AMD EPYC, Intel Xeon).", "HSE06 single point in our DFT code, 4 runs (166 atoms): 553 to 970 s each on 16 vCPUs (AMD EPYC, Intel Xeon)."]}